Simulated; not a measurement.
{"subject": "Segregation of Cl in place of Si to the coincidence interface of tetragonal MoSi2(110) with O-terminated α-quartz SiO2(0001)", "series": ["Guests in place of Si at the coincidence interface of tetragonal MoSi2(110) with O-terminated α-quartz SiO2(0001), in which the guest changes", "Cl in place of Si at the interfaces of MoSi2 (C11b), in which the other material or the faces that meet changes"], "method": "Plane-wave PAW r²SCAN, at a cutoff of 540 eV, with no spin–orbit coupling, zero-point energy or entropy. The periodic cell has 260 sites and one guest for every 1.59 nm² of the interface, 13.6 Å from its images. Its size is fixed, and its second interface, whose atoms are held, is 11.6 Å away across the MoSi2. The learned potential PET-MAD proposed forms at the interface from 94 starts. r²SCAN relaxed 10 of those forms, mostly the likeliest to be lowest. The perfect crystal, in a cell of 81 sites, was searched likewise. Throughout, the perfect crystal included, the guest replaces one Si atom. It may prefer another sort of site, which isn't compared here. A guest beside a vacancy wasn't tried, and a large one may lie lower there. Nor was it tried on the sites of the SiO2 or inside that, where it may lie lower. Relaxations ran to 0.015 eV/Å, looser than the program's default, on 2 k-points with a Gaussian smearing of 0.25 eV. Each energy is a single point on 16 k-points, at a smearing of 0.15 eV, with a search for lower electronic states, extrapolated to no smearing. In those the program solves a few k-points and interpolates to the rest, which isn't its default, and the search's trials take a coarser mesh. The other cells' meshes are about as dense. The other methods are such single points on r²SCAN's lowest structures, scaled to their own volume of MoSi2: PBEsol (510 eV, lengths × 0.9978) and RPBE (510 eV, lengths × 1.0101). Neighbours are an element's atoms up to 1.25 times as far as its nearest. A segregation energy is a form's energy less that of the guest's lowest form in the perfect crystal, so a negative one means that the interface binds it. The perfect crystal's lowest form was also relaxed in r²SCAN in a cell of 432 sites. That changes its lowest energy by +0.02 eV in r²SCAN, +0.01 eV in PBEsol and +0.02 eV in RPBE, and the segregation energies count from there. Whether the guest would dissolve or precipitate isn't tested.", "known_errors": "In our tests on 6 cases at interfaces, twice the area moved the lowest segregation energy by 0.04 eV on average (8% of the mean size, and at most 0.11 eV), and the change in the work of separation by 0.07 eV on average (8% of the mean size, and at most 0.18 eV). Harder searches on other potentials found a form over 0.05 eV lower, in the bulk or at the interface, in none of 20 random cases, and on the faces in 4 of 20. None of those tests had a compound wire or SiO2. In MoSi2 and WSi2 a defect's energy can converge slowly with the cell's size. So a weak binding's sign may differ at a lower coverage. ", "lab_check": "Too few measurements could be compared to pass or fail our segregation energies at interfaces. Against the only one, a loosely measured enthalpy at Al's interface with Al₂O₃, r²SCAN bound the guest too weakly, by 57% of the measured size.", "clean_interface": {"method": "r²SCAN", "surface_cells_of_wire_and_partner": [9, 7], "angle_between_their_shortest_lattice_vectors_deg": 19.0, "wire_strain_percent": 0, "partner_principal_strains_percent": [4.4, 4.0], "wire_thickness_A": 11.6, "partner_thickness_A": 11.3, "wire_atoms_in_a_full_layer": 27, "wire_atoms_added_at_the_interface": 6, "wires_outer_layers": [{"atoms": 6, "spacing_from_the_partners_first_layer_A": 0.84}, {"atoms": 27, "spacing_from_the_partners_first_layer_A": 2.99}], "pairs_across_the_interface": {"Mo-O": {"shortest_A": 1.95, "within_2.64_A": {"pairs_per_nm2": 2.5, "mean_A": 2.26}}, "Mo-Si": {"shortest_A": 3.43}, "Si-O": {"shortest_A": 1.62, "within_2.12_A": {"pairs_per_nm2": 7.5, "mean_A": 1.64}}, "Si-Si": {"shortest_A": 2.95}}, "work_of_separation_J_m2": 5.44, "parted_face": "The faces keep the interface's own arrangement or number of atoms, so they aren't both perfect.", "work_of_adhesion_against_a_perfect_face_J_m2": 4.83, "work_of_parting_one_layer_within_the_wire_J_m2": 3.98, "bonds_that_the_partners_bare_face_formed_A": {"O-O": [1.45, 1.6, 1.61, 1.61, 1.61, 1.62]}, "partner": "Every layer of it has distorted, by 0.36 to 0.96 Å.", "found_by": "learned potentials' searches over translations and the number of the wire's formula units, with the lowest forms relaxed in r²SCAN. The orientation and termination were chosen, and the interface was kept sharp.", "antisites": "The clean interface already has Mo on a site of the crystal's Si (1.3 Å from the plane). Sites here are named by their atoms in the clean cell. So a guest or vacancy in such an atom's place is really on the other sublattice, and its binding includes that antisite's removal, while the other element in its place restores the crystal's order."}, "in_the_perfect_crystal": [{"form": "in place of Si", "r²SCAN": {"site_without_the_guest": {"neighbours": "9 Si at a mean 2.88 Å and 5 Mo at a mean 2.60 Å", "Voronoi_volume_A3": 13.4}, "guest_to_neighbours_A": {"Mo": [2.45, 2.73, 2.73, 2.73, 2.73], "Si": [2.66, 2.66, 2.66, 2.66, 2.79, 3.2, 3.2, 3.2, 3.21]}, "guest_Voronoi_volume_A3": 14.3, "largest_move_of_the_host_A": 0.12, "guest_Bader_charge_e": -0.69}}], "at_the_interface": [{"form": "off its site, 0.3 Å from the plane, towards the SiO2, with one Si site left empty 2.5 Å away", "such_places_per_nm2": 0.63, "r²SCAN": {"site_without_the_guest": {"neighbours": "6 Si at a mean 2.72 Å, 4 Mo at a mean 2.61 Å and 3 O at a mean 3.60 Å", "Voronoi_volume_A3": 16.0}, "guest_off_that_site_A": 2.48, "guest_to_neighbours_A": {"Si": [2.29], "Mo": [2.49], "O": [2.78, 2.89, 2.94, 3.04, 3.21, 3.27, 3.44]}, "guest_Voronoi_volume_A3": 20.5, "largest_move_of_the_host_A": 0.44, "guest_Bader_charge_e": -0.74, "segregation_energy_eV": -4.25}}, {"form": "off its site, 0.2 Å from the plane, towards the SiO2, with one Si site left empty 2.2 Å away", "such_places_per_nm2": 0.63, "r²SCAN": {"site_without_the_guest": {"neighbours": "5 Si at a mean 2.64 Å, 4 Mo at a mean 2.60 Å and 2 O at a mean 3.44 Å", "Voronoi_volume_A3": 15.9}, "guest_off_that_site_A": 2.23, "guest_to_neighbours_A": {"Si": [2.25, 2.78], "Mo": [2.6], "O": [2.72, 2.93, 3.04, 3.35]}, "guest_Voronoi_volume_A3": 22.7, "largest_move_of_the_host_A": 0.63, "guest_Bader_charge_e": -0.74, "segregation_energy_eV": -4.06}}, {"form": "off its site, 0.5 Å from the plane, towards the SiO2, with one Si site left empty 2.1 Å away", "such_places_per_nm2": 0.63, "r²SCAN": {"site_without_the_guest": {"neighbours": "2 O at a mean 1.67 Å", "Voronoi_volume_A3": 15.0}, "guest_off_that_site_A": 2.1, "guest_to_neighbours_A": {"Mo": [2.53], "Si": [2.66, 2.77, 3.09, 3.17, 3.32], "O": [2.88, 3.04, 3.12, 3.13, 3.16, 3.23, 3.55]}, "guest_Voronoi_volume_A3": 21.5, "largest_move_of_the_host_A": 1.05, "guest_Bader_charge_e": -0.63, "segregation_energy_eV": -3.98}}, {"form": "off its site, on the plane, with one Si site left empty 2.0 Å away", "such_places_per_nm2": 0.63, "r²SCAN": {"site_without_the_guest": {"neighbours": "6 Si at a mean 2.78 Å and 4 Mo at a mean 2.61 Å", "Voronoi_volume_A3": 17.1}, "guest_off_that_site_A": 2.04, "guest_to_neighbours_A": {"Si": [2.29], "Mo": [2.56], "O": [2.8, 2.93, 2.95, 3.15, 3.23, 3.44]}, "guest_Voronoi_volume_A3": 20.8, "largest_move_of_the_host_A": 0.36, "guest_Bader_charge_e": -0.74, "segregation_energy_eV": -3.96}}, {"form": "in place of Si, 0.8 Å from the plane (the roomiest site)", "such_places_per_nm2": 0.63, "r²SCAN": {"site_without_the_guest": {"neighbours": "5 Mo at a mean 2.63 Å, 5 Si at a mean 2.86 Å and 2 O at a mean 3.64 Å", "Voronoi_volume_A3": 17.9}, "guest_off_that_site_A": 1.18, "guest_to_neighbours_A": {"Mo": [2.38, 2.41, 2.67], "O": [2.79, 3.32], "Si": [3.09, 3.4, 3.78]}, "guest_Voronoi_volume_A3": 23.2, "largest_move_of_the_host_A": 0.63, "guest_Bader_charge_e": -0.63, "segregation_energy_eV": -3.83}}, {"form": "off its site, 0.3 Å from the plane, towards the SiO2, with one Si site left empty 2.8 Å away", "such_places_per_nm2": 0.63, "r²SCAN": {"site_without_the_guest": {"neighbours": "5 Si at a mean 2.74 Å, 5 Mo at a mean 2.63 Å and 2 O at a mean 3.54 Å", "Voronoi_volume_A3": 16.1}, "guest_off_that_site_A": 2.79, "guest_to_neighbours_A": {"Mo": [2.39, 2.4], "Si": [2.76, 3.27, 3.38], "O": [2.78, 3.08, 3.12, 3.18, 3.26, 3.41]}, "guest_Voronoi_volume_A3": 21.8, "largest_move_of_the_host_A": 0.76, "guest_Bader_charge_e": -0.58, "segregation_energy_eV": -3.73}}], "lowest_form": {"segregation_energy_eV": {"r²SCAN": -4.25, "PBEsol": -3.49, "RPBE": -3.74}, "agreement": "The methods agree on the sign. In r²SCAN, PBEsol and RPBE the interface binds the guest. They span 0.76 eV, or 18% of the largest."}, "cohesion": {"method": "The cell is parted between its two materials by 13 Å of vacuum, with a dipole correction, and relaxed. The change in the work of separation is the guest's energy on the faces less that in its lowest form at the interface (Rice and Wang's measure), so a positive one strengthens it and a negative one embrittles it. This is ideal brittle parting, with no plasticity, and it matters only as far as the guest gathers there. r²SCAN relaxed 4 of the potential's forms on the faces. The two materials stay joined at the cell's second interface.", "lab_check": "This sort missed its lab check, of the sign of a guest's effect on adhesion. With the guest in the lowest form that counted on either face, r²SCAN (in some cases r²SCAN+rVV10) had the right sign in 12 of 13 cases where it lowers a measured adhesion, and in 6 of 11 where it raises one (3 of 11 before we found values on oxides' faces unsound, and stopped counting them). With the guest kept on the wire's face those were 9 of 13 and 9 of 11. Most of the measurements are loose, and a bare face can be far more reactive than a real one.", "doubts": ["The bare oxygen-rich face is far more reactive than a real one, and the lowest way of pairing its oxygens wasn't searched for.", "Some of these results are doubtful; see the notes after them."], "with_the_guest_on_the_face_of_the_wire": {"form": "0.5 Å beyond the outermost plane of the face of MoSi2, with one Si site left empty 2.4 Å away", "r²SCAN": {"site_without_the_guest": {"neighbours": "3 Si at a mean 2.41 Å and 2 Mo at a mean 3.00 Å"}, "guest_off_that_site_A": 2.38, "guest_to_neighbours_A": {"Mo": [2.39, 2.68]}, "largest_move_of_the_host_A": 0.51, "guest_Bader_charge_e": -0.58, "segregation_energy_eV": -6.4}, "change_in_work_of_separation_eV_per_guest": {"r²SCAN": -2.15, "PBEsol": -2.25, "RPBE": -2.26}, "at_this_coverage": {"r²SCAN": {"J_m2": -0.22, "percent_of_the_clean_work": -4.0}}, "agreement": "The methods agree on the sign. In r²SCAN, PBEsol and RPBE it lowers the work of this parting, which may not be the easiest. They span 0.11 eV, or 5% of the largest."}, "with_the_guest_on_the_face_of_the_other_material": "No value is given. That parting may be the easier one.", "notes_on_the_results": {"doubts": ["Relaxed again without the guest, the host of the form on the MoSi2 ends in another form, 0.36 eV below the clean parted cell in r²SCAN. The guest's energies there count from that host. If it takes that form only once the guest has gone, they're too high by as much.", "The host's moves on the faces count from a stored cell, which moves by up to 0.2 Å with no guest.", "In r²SCAN, PBEsol and RPBE, on the faces, the cell without the guest is magnetic, and the guest can change its moments.", "The clean MoSi2 parts more easily within itself, so this isn't where the joint would break, and its own atoms may also gain by staying on the other face.", "So its faces are metastable, and the value of a guest that disturbs them is unsure by up to about 2.0 eV."]}}, "structure": {"about": "The lowest form at the interface, relaxed in r²SCAN, in Å, from the guest outwards. The interface is normal to z.", "cell": [[13.552, 0.0, 0.0], [6.744, 11.755, 0.0], [-0.234, 0.089, 22.927]], "atoms": "Cl 0.00 0.00 0.00; Si 1.00 2.05 0.12; Mo -1.04 -0.47 -2.22; O -0.13 2.49 1.23; O -0.92 -1.16 2.48; O 2.25 1.56 1.06; O 1.81 -0.76 2.32; Si 1.15 -1.88 -2.18; Si -1.90 -2.05 1.56; O -2.92 -1.17 0.63; Si -1.21 2.15 -2.14; Si 2.92 0.12 1.47; O -0.96 -3.05 0.68; Si 0.49 -0.94 3.25; O 3.38 -0.61 0.11; Si 0.38 -3.82 0.10; Si -1.15 -3.09 -2.19; Mo 3.43 -0.58 -1.96; Si -3.31 0.87 -2.06; Mo 1.04 3.34 -2.08; O 0.29 0.38 4.16; Si -0.87 3.72 1.90; Si 0.02 0.14 -4.34; Si -4.32 -0.44 0.11; Si -3.30 -1.86 -2.17; Si 3.35 2.08 -2.14; O 1.24 -4.15 1.44; O -2.03 3.16 2.86; O 0.68 -2.24 4.20; O -2.91 -2.93 2.47; O -4.63 0.61 1.32; O 4.19 0.43 2.45; O -1.68 4.59 0.73; Si 2.29 -1.14 -4.30; Mo 1.07 -4.41 -2.12; Mo 0.00 -2.50 -4.38; Si -2.24 -1.15 -4.38; Si 0.01 2.72 -4.30; Mo -1.13 4.74 -1.52; Mo -2.30 1.45 -4.36; Si 3.50 -3.13 -2.09; Mo 2.28 1.42 -4.40; O 1.26 2.83 4.20; Mo -3.42 3.47 -2.10; O 0.27 4.63 2.60; Si 0.91 1.54 5.08; Si -3.28 4.38 0.12; O -2.97 1.27 4.47; Si -3.27 2.72 3.81; Si 1.50 4.30 3.62; O -3.90 -1.23 4.25; Mo -5.52 -0.57 -2.03; Mo -3.44 -4.45 -2.17; Si -4.15 -2.64 3.50; O 2.99 4.32 3.01; O -4.65 2.61 2.98; Si 2.11 -5.33 2.13; Si 5.73 0.68 -2.06; Si 3.40 4.66 -2.09; Si 2.28 -3.77 -4.35; Si -5.60 1.69 2.04; Si 4.51 0.10 -4.27; Si -1.21 -5.76 -2.05; Si -2.26 -3.80 -4.39; Si -4.52 0.12 -4.30; O 2.29 1.00 5.73; Si 0.22 -3.27 5.35; Si -4.14 -4.73 0.10; Si 2.22 4.02 -4.32; Si -2.23 4.08 -4.27; O 4.92 3.75 1.36; Si -3.60 0.00 5.25; O 3.39 -4.65 2.81; Si 5.35 0.69 3.53; O -0.21 1.96 6.16; O -1.56 -5.82 2.73; O -0.43 -4.62 4.75; O -5.55 -2.49 2.70; Si 0.00 -5.09 -4.31; Mo -1.13 -0.52 -6.60; Mo 4.53 -2.46 -4.34; Mo -4.51 -2.47 -4.36; Si 5.91 3.24 0.18; Si 4.09 4.97 2.04; Si 1.14 0.79 -6.63; O 3.27 5.87 1.00; Si 4.50 2.72 -4.37; Si -5.68 -3.13 -2.16; O -2.54 -0.51 6.35; Si -4.53 2.75 -4.37; O -0.93 -2.64 6.30; Mo -0.03 5.35 -4.36; Mo 5.63 3.36 -2.16; Si 3.36 -5.66 -2.08; Si 1.13 -1.83 -6.59; O 5.02 2.02 4.41; Si -1.15 2.08 -6.60; O -5.50 -4.32 0.91; O 4.54 -3.08 4.51; O -3.40 3.89 4.91; O 5.53 -0.61 4.49; O -4.15 -3.91 4.50; O 1.59 -3.65 6.12; O 3.67 -1.26 6.19; O 1.47 5.43 4.76; Si -1.11 -3.13 -6.63; O 6.80 0.90 2.84; Mo 3.39 -0.53 -6.61; Si -3.40 0.79 -6.60; Si 3.03 0.08 6.84; Mo 1.11 3.39 -6.59; Si -6.53 -3.35 1.71; Si 4.97 -1.81 5.40; Si -1.77 -1.62 7.24; Si -3.41 -1.83 -6.63; Si 3.36 2.07 -6.61; O 7.22 2.67 0.98; O -5.01 0.46 5.90; O -7.40 -2.41 0.71; Si -0.76 3.03 7.24; O -1.39 4.36 6.54; Si -2.55 5.07 5.65; Mo 1.14 -4.45 -6.58; Si 3.41 -3.13 -6.61; Si -4.52 -5.11 -4.33; Si -6.78 -1.19 -4.28; Mo -3.41 3.39 -6.57; O 1.91 -0.32 7.92; Mo -7.85 -1.92 -1.11; Si -1.14 4.70 -6.58; Mo 6.78 1.41 -4.33; Mo 4.48 5.35 -4.35; O -0.70 -0.87 8.18; Si -5.66 -5.84 -2.08; Si 5.61 3.15 5.40; Si 7.88 2.08 -2.10; O 4.40 3.67 6.36; O -1.88 2.30 8.11; Mo -3.40 -4.42 -6.61; O 4.25 0.94 7.49; Si 5.64 0.79 -6.60; Mo -5.65 -0.53 -6.62; Si 3.37 4.70 -6.61; Si -4.62 -5.07 5.52; Si -1.12 -5.76 -6.59; O 0.55 3.44 8.11; Si 2.29 -4.64 7.18; Si 5.64 -1.82 -6.59; O 6.14 4.45 4.61; Si 0.00 0.10 -8.89; Si -6.79 -3.78 -4.36; O -2.89 -2.41 8.11; Si 0.69 -0.58 8.94; Si 6.75 4.04 -4.33; O -7.55 -4.23 2.62; Si -5.69 1.53 6.93; O -3.34 -5.59 6.38; Mo -0.01 -2.49 -8.81; O -4.49 2.31 7.66; Si -2.26 -1.15 -8.85; Mo -2.27 1.45 -8.81; Si -5.63 -3.12 -6.60; Si 0.00 2.74 -8.84; Si 2.27 -1.18 -8.90; Mo 2.25 1.45 -8.88; O 3.21 -5.80 6.51; Mo 5.63 3.39 -6.60; Mo -7.88 -4.47 -2.18; Si 3.38 -5.76 -6.60; Si 7.87 4.76 -2.06; Si 6.38 5.82 3.82; O 3.26 -3.75 8.14; O 6.91 2.58 6.16; O 1.10 -5.30 8.02; Si 4.04 4.96 7.27; Si -3.34 2.28 8.82; O -5.81 -4.48 6.41; Si 2.23 -3.83 -8.80; Si -2.28 -3.82 -8.87; Si -2.32 4.04 -8.79; O 0.43 0.68 9.93; O 2.94 4.53 8.38; Si 2.21 4.03 -8.88; Si -4.55 0.15 -8.92; Si 4.50 0.12 -8.96; O -7.40 -2.31 6.40; Si 1.67 3.93 9.14; O 1.12 -1.82 9.88; Si 5.42 0.64 8.58; O 7.86 5.71 3.17; Mo 4.53 -2.51 -8.83; Si 0.02 -5.12 -8.91; O -5.56 -2.68 8.24; Mo -0.01 5.35 -8.80; Mo -4.51 -2.50 -8.93; Si 4.51 2.75 -8.87; O -3.51 0.91 9.68; Si -4.17 -2.75 9.06; Si -4.50 2.77 -8.89; Si -5.63 -5.77 -6.57; Si -6.63 -3.42 7.29; Si -8.80 -4.41 3.63; Si 7.87 2.08 -6.63; O 5.24 -0.88 9.09; O 6.90 0.73 7.94; O 2.17 2.76 10.20; O 9.36 5.28 1.11; O -3.49 3.55 9.80; O 5.42 5.43 7.96; Mo -1.14 -0.54 -10.99; Si -1.12 2.00 -10.96; Mo -7.90 -4.44 -6.58; Si -4.50 -5.10 -8.92; Si -9.02 -5.10 -4.32; Mo 4.48 5.36 -8.79; Mo 6.77 1.46 -8.85; O -0.59 -4.96 10.07; Si -6.81 -1.07 -8.88; O -4.37 -1.63 10.25; O -8.56 -5.71 4.58; O 5.28 1.63 9.85; Si 7.90 4.71 -6.62; Mo 9.01 5.36 -4.33; O 0.89 4.99 10.16; O -3.95 -4.14 9.83; Si 1.07 0.68 -11.32; Si -1.10 -3.10 -10.96; Si 1.08 -1.90 -11.37; Mo 3.36 -0.53 -11.07; Mo 1.06 3.42 -11.07; Si -6.78 -3.91 -8.75; Si -3.37 -1.67 -11.14; Si 3.24 -3.12 -10.89; Si -1.18 4.70 -10.85; Si 6.75 4.07 -8.90; Mo 1.09 -4.46 -11.04; Si -3.58 0.92 11.37; Si 5.21 -1.36 10.68; Si 3.38 2.10 -11.29; O -7.71 -4.32 8.10; Mo -3.34 3.44 -11.13; Si 3.47 4.76 -10.95; Mo -5.70 -0.46 -11.11; Mo -3.36 -4.50 -11.17; Si 6.69 5.78 8.90; Si -1.14 -5.67 -11.34; Si -6.30 -2.76 -10.70; Si 5.62 0.94 -11.44; Mo 5.59 3.47 -11.00; O 7.31 4.53 9.72; Si 3.06 -5.63 11.45; Si -9.01 -4.11 9.04; O -8.53 -3.02 10.19; Mo 9.02 5.35 -8.81; Si -9.06 -5.10 -8.92; Si 7.91 2.10 -11.03; Si -5.70 -5.74 -11.35; Mo -7.93 -4.55 -11.09; Si 7.66 4.68 11.40; O -9.37 -5.34 10.04"}, "run_times": ["relaxations with the learned potential PET-MAD, which propose the guest's sites, 3 runs (81 to 260 atoms): 35 to 2,785 s each on 16 vCPUs (AMD EPYC, Intel Xeon).", "r²SCAN relaxation, 3 runs (81 atoms): 50 to 347 s each on 8 vCPUs (AMD EPYC, Intel Xeon).", "r²SCAN single point, with a search for lower electronic states, in the DFT code, 4 runs (81 atoms): 231 to 308 s each on 8 vCPUs (AMD EPYC).", "PBEsol stresses of the perfect crystal, for its lattice, in the DFT code (3 atoms): 20 s on 16 vCPUs (AMD EPYC).", "PBEsol single point, with a search for lower electronic states, in the DFT code, 4 runs (81 atoms): 127 to 194 s each on 8 vCPUs (AMD EPYC, Intel Xeon).", "RPBE stresses of the perfect crystal, for its lattice, in the DFT code (3 atoms): 19 s on 16 vCPUs (AMD EPYC).", "RPBE single point, with a search for lower electronic states, in the DFT code, 4 runs (81 atoms): 173 to 352 s each on 8 vCPUs (AMD EPYC, Intel Xeon).", "r²SCAN relaxation, 19 runs (260 atoms): 269 to 1,186 s each on 16 vCPUs (AMD EPYC, AMD EPYC 9755, Intel Xeon, Intel Xeon 6975P-C).", "r²SCAN single point, with a search for lower electronic states, in the DFT code, 7 runs (260 atoms): 913 to 3,473 s each on 32 vCPUs (AMD EPYC, Intel Xeon).", "PBEsol single point, with a search for lower electronic states, in the DFT code, 7 runs (260 to 432 atoms): 21 to 100 s each on one H100.", "PBEsol single point, with a search for lower electronic states, in the DFT code (260 atoms): 448 s on 32 vCPUs (AMD EPYC).", "RPBE single point, with a search for lower electronic states, in the DFT code, 7 runs (260 to 432 atoms): 23 to 109 s each on one H100.", "RPBE single point, with a search for lower electronic states, in the DFT code (260 atoms): 518 s on 32 vCPUs (Intel Xeon).", "r²SCAN relaxation, in which at least one calculation stopped for want of memory: 2,984 s on 16 vCPUs (Intel Xeon).", "r²SCAN relaxation, 9 runs (260 to 432 atoms): 22 to 88 s each on one H100.", "r²SCAN single point, with a search for lower electronic states, in the DFT code, 8 runs (260 to 432 atoms): 69 to 350 s each on one H100.", "rev-vdW-DF2 stresses of the perfect crystal, for its lattice, in the DFT code (3 atoms): 36 s on 16 vCPUs (Intel Xeon).", "rev-vdW-DF2 single point, with a search for lower electronic states, in the DFT code, 2 runs (81 atoms): 102 to 119 s each on 8 vCPUs (AMD EPYC).", "rev-vdW-DF2 single point, with a search for lower electronic states, in the DFT code, 2 runs (432 atoms): 25 to 34 s each on one H100."]}